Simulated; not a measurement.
{"formula": "V4SiC2P", "space_group": "P-6m2", "property": "Bader charges", "method": {"name": "r²SCAN, with Bader's analysis of the density", "program": "our DFT code", "known_error": "In our tests on over 100 crystals, our DFT code's and VASP's mean charges of an element differed by 0.01 e in the median, and by about 0.3 e at most, in perchlorates, where our DFT code's match a calculation with all the electrons."}, "notes": ["Sites are numbered by element in the order of the structure's list, and are given only where an element's atoms differ by 0.05 e or more.", "A Bader charge is not an oxidation state: in a salt it's usually smaller, and in an alloy it also counts how the atoms share the space.", "Our own script averages the atoms' charges, and gives any maximum of the density on a bond between two like atoms of a non-metal or metalloid to those atoms.", "Electrons between the atoms, as in an electride, count as an atom's unless the density has a maximum there."], "structure": {"cell": {"a": 3.013, "c": 11.328}, "sites": [["V", "2g", 0, 0, 0.3545], ["V", "2h", "1/3", "2/3", 0.1628], ["Si", "1a", 0, 0, 0], ["C", "2i", "2/3", "1/3", 0.2563], ["P", "1d", "1/3", "2/3", 0.5]], "relaxed_in": "r²SCAN", "starting_structure": "a calculated one from the Open Quantum Materials Database"}, "values": {"mean_charges_e": {"V": 1.32, "Si": -0.77, "C": -1.72, "P": -1.06}, "charges_of_unlike_sites_e": {"V1": 1.37, "V2": 1.26}, "mean_basin_volumes_Å3": {"V": 8.5, "Si": 17.3, "C": 10.8, "P": 16.1}}, "ground_state": {"method": "r²SCAN", "program": "our DFT code", "energy_above_hull_meV_per_atom": 32, "magnetic_order": "none"}, "run_times": {"this_property": ["Our DFT code, r²SCAN single point with Bader charges (8 atoms, 1,280 k-points): 23 s on 4 vCPUs (AMD EPYC)."]}}